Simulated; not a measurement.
{"formula": "CuCd2GaSe4", "space_group": "I-42m", "property": "band gap under pressure", "method": {"name": "r²SCAN+rVV10, from cells of slightly less and more volume with the shape and atoms relaxed, at 0 K", "program": "dft", "known_error": "In our tests of r²SCAN on nine mostly stiff crystals without moments, the gap's dE/d ln V was on average 1.0 eV from the measured one and its dE/dP 7 meV per GPa, though a soft crystal's error per GPa can be many times that."}, "notes": ["The remaining notes are on the crystal's structure and ground state.", "r²SCAN+rVV10 puts Cu's and Ag's filled d levels too high, so such a compound's gap is typically 0.6 to 1.1 eV too narrow, and can close."], "values": {"gap_slope_with_pressure_meV_per_GPa": 59.2, "gap_slope_with_log_volume_eV": -3.66, "least_direct_gap_slope_with_log_volume_eV": -3.66, "hydrostatic_bulk_modulus_GPa": 61.9}, "structure": {"cell": {"a": 5.802, "c": 11.782}, "sites": [["Cu", "2a", 0, 0, 0], ["Cd", "4d", 0, 0.5, 0.25], ["Ga", "2b", 0, 0, 0.5], ["Se", "8i", 0.2499, 0.2499, 0.3895]], "relaxed_in": "r²SCAN+rVV10", "starting_structure": "a calculated one from the Materials Project"}, "ground_state": {"method": "r²SCAN+rVV10", "program": "dft", "energy_above_hull_meV_per_atom": 21, "band_gap_eV": 0.56, "magnetic_order": "none"}, "notes_on_the_results": {"notes": ["With 2% less and more volume (steps of 0.02 in ln V), and the shape and atoms relaxed, the pressure changes by +1.29 and −1.18 GPa, which is a bulk modulus of 61.9 GPa. Each 1% of volume changes a by 0.37% and c by 0.26%.", "The r²SCAN+rVV10 gap changes by +74 meV when squeezed and by −73 meV when stretched, so dE/d ln V is −3.66 eV and dE/dP is 59.2 meV per GPa.", "The gap stays direct, so the least direct gap has nearly the same slope."]}, "run_times": {"this_property": ["r²SCAN+rVV10 relaxation in a fixed cell, 5 runs (8 atoms, 200 k-points): from 8 s (2 steps) to 12 s (3 steps) on 16 vCPUs (AMD EPYC), summing to 51 s.", "r²SCAN+rVV10 single point with band energies, 3 runs (8 atoms, 147 k-points, bands at 37 k-points): 14 to 16 s each on 4 vCPUs (AMD EPYC), summing to 45 s.", "Together these used 17 vCPU-minutes."]}}